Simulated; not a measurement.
{"property": "capture of carriers at a defect's level", "host": "hexagonal La₂O₃", "formula": "La2O3", "space_group": "P-3m1", "defect": "Zn on a site of La", "symbol": "Zn_La", "level": "(+2/+1)", "series": ["Capture at the levels of Zn_La in hexagonal La₂O₃", "Capture at the (+2/+1) level of Zn_La in hexagonal La₂O₃, alone and with a neighbouring defect", "Capture at the (+2/+1) level of defects on a site of La in hexagonal La₂O₃", "Capture at the (+2/+1) level of Zn on a cation's site, in several hosts"], "method": "Every value is calculated by DFT, and not measured, in our plane-wave PAW DFT code. Each is under its method's name: the screened hybrid HSE06; DD-r²SCAN, which is r²SCAN with a share of 1/ε∞ = 0.225 of unscreened exact exchange; the middle-range hybrid HISS; or plain r²SCAN, whose gap is too narrow. The cell has 120 sites, on r²SCAN's lattice, with one mean-value k-point and smooth cutoffs centred on 510 eV (HSE06 and HISS) and 540 eV (DD-r²SCAN and r²SCAN). Each charge's start came from a search of many sites, shapes and spins in r²SCAN and HSE06. HSE06 relaxed those starts. To find two states that a downhill path joins, one charge's structure is then given the other charge and relaxed. Each method relaxed both states at those spins, and followed each along the line through the minima, with closed shells kept unpolarised. Lower electronic states were searched for at both minima's structures, and not at the other points. The points take a looser SCF tolerance than the default, which moved a test's energy by under 0.2 meV. Where the carrier leaves its orbital on the defect, the difference of the two curves is extended as a straight line. Levels have Kumagai and Oba's correction (Phys. Rev. B 89, 195205), and count from that method's own band edges. The ions beyond the cell are added, as a second vibration that a point charge displaces, to the relaxation energies, Huang–Rhys factors, light, barriers and cross-sections. Cross-sections follow Alkauskas, Yan and Van de Walle (Phys. Rev. B 90, 075202), on each method's anharmonic curves. All take HSE06's electron–phonon coupling with the bands within 26 meV of the edge, uncorrected for the cell's charge, and a point charge's Sommerfeld factor at HSE06's harmonic mean mass. That analysis is by our own code. There is no spin–orbit coupling, dispersion term, vibrational entropy or narrowing of the gap by vibrations.", "lab_check": {"result": "This kind missed most of the marks that were set before it was compared with measurements. Only its levels passed. The figures are HSE06's, mostly for Si, Ge and GaN, and no gate oxide or silicon nitride was checked.", "levels": "Passed in HSE06 and DD-r²SCAN, and missed in the other two. 55 of 57 were found, and missed by 0.13 eV on average (10% of the gap), and by up to 0.67. DD-r²SCAN's missed by 0.13, HISS's by 0.18 and r²SCAN's by 0.28. Differences within a host missed by 0.14 eV, which is 90% of their mean size, though those over 0.2 eV had the right sign in 93% of pairs. The only three in oxides (Ga₂O₃ and ZnO) were all about 0.4 eV too shallow (34 to 71% of their depth). HSE06's gaps of GaN and AlN are 8% too narrow, and the other hybrids' 5 to 16% too wide. Oxides' gaps may be further off.", "relaxation_energies": "Missed. 20 were too large by 0.17 eV on average (53% of the measured mean), as an offset and not a factor, and the other hybrids' were larger still. In GaN about 0.07 eV of that comes from how the measured ones are defined. Changes within a host were good to 28%, and those over 0.1 eV had the right sign in 96% of pairs. Ten phonon energies were 37% too low, largely as they leave out the ions beyond the cell.", "light": "Missed. All 16 energies were too low, by 0.45 eV on average (17%; DD-r²SCAN's missed by 12% and HISS's by 11%) and by up to 1.3 in ZnO, though changes over 0.2 eV within a host all had the right sign. Ten widths in GaN were within 11% on average, but their order was unreliable.", "cross_sections": "Missed badly. 30 of 44 got a value. The 16 that release under three times their relaxation energy were off by a median factor of 10, and by up to 10⁵. The other 14 were off by a median factor of about 6,000, and by up to 10¹⁰ or more, nearly all too low, as were all 7 at attractive centres.", "barriers": "Missed. The cross-sections' own had a value for only 11, which missed by 0.02 eV on average, or as much as their size. Of the 16 classical barriers on the curves, 8 were under 0.1 eV, and the rest were 0.12 to 2.3 eV. So a high barrier or a small cross-section here doesn't show that the real capture is slow."}, "known_error": "A random sample, of 69 levels of 25 defects, was repeated in HSE06 in a cell about twice as large, at one k-point. In gaps over 2 eV the levels moved by 0.3% of the gap on average, the relaxation energies by 1.5% of their mean and the barriers by 5% of theirs. In narrower gaps those were 1.3%, 7% and 27%, the last mostly in a few cases. Cross-sections typically moved under twofold, but at worst by over 10⁵ (in Ge). By the later, fuller set of those repeats, about one in nine distances between the minima, and one in seven Huang–Rhys factors, moved by 10% or more. Searching 26 crossings in all coordinates changed their barriers by about 20% of their mean, and lowered 5 by over 0.1 eV. In a small cell, VASP's HSE06 repeated 172 sums of the two relaxation energies to 0.3% of their mean in the wider gaps, and to 0.5% in the narrower. In one more it ended in another electronic state, and was 55% higher. A barrier that rests on an extended curve is rough. Searching 47 defects again, with three times the random moves, found a state that was over 0.1 eV lower at 5 of their 154 stable charges (3%), all in oxides.", "definitions": "Q is the mass-weighted distance along the straight line from the higher charge's minimum (x = 0) to the lower's (x = 1). A charge's relaxation energy is its energy at the other's structure above its own minimum. Its phonon energy is from the cell's curvature along Q about that minimum, and its Huang–Rhys factor counts the phonons in its relaxation. A barrier on the curves is the least classical energy at which the two states meet, with the carrier at its band's edge. Tunnelling or a crossing off the line can make a real activation energy far lower, and a repulsive centre's field adds to it. Marcus's is (released − λ)²/4λ, for the mean relaxation energy λ, where the two are within twofold. A capture is inverted if it releases more than the final charge's relaxation energy. Light's energies are vertical ones, between the level and that band's edge. They're given where they lie in the gap and both charges keep the carrier on the defect, and don't show that it glows. A width is at half height, for a Gaussian. It takes one vibration along the line for all those in the cell, and so is narrower than they would give wherever soft and stiff ones both take part. A cross-section is for direct capture by many phonons alone, into one final structure, and is the coefficient over √(3kT/m), with the density-of-states mass. It leaves out capture through excited or hydrogen-like states, other vibrations, Auger capture and light, so a real one can be far larger. The carrier is taken to be in its band, though many oxides trap holes by themselves. A host's atom between the sites, with an empty site beside it, has sometimes just swung aside by about 1 Å, with its bonds whole. A small v is a vacancy.", "notes_with_values_in_HSE06_unless_they_name_another_method": ["In this host HSE06 traps a hole with no defect, about 0.29 eV from its band's edge. So a defect binds one only by as much as its level is deeper than that.", "Some of these results are doubtful; see the notes after them."], "band_gap_eV": {"HSE06": 5.24, "DD-r²SCAN": 6.03, "HISS": 5.89, "r²SCAN": 4.23}, "level_above_valence_band_eV": {"HSE06": 0.53, "DD-r²SCAN": 1.06, "HISS": 1.08, "r²SCAN": -0.08}, "distance_between_the_minima_u½Å": {"HSE06": 3.61, "DD-r²SCAN": 3.54, "HISS": 3.59, "r²SCAN": 8.66}, "longest_move_of_an_atom_Å": {"HSE06": 0.18, "DD-r²SCAN": 0.17, "HISS": 0.18, "r²SCAN": 0.95}, "part_of_each_relaxation_energy_from_ions_beyond_the_cell_eV": 0.31, "states": [{"charge": 2, "net_spin_μB": 3, "structure_in_HSE06": "One Zn lies 0.71 Å from a 7-fold site of La, with 4 O at 2.00 to 2.07 Å.", "relaxation_is_a_rough_one_from_an_extended_curve_in": "HSE06, DD-r²SCAN and r²SCAN", "relaxation_energy_eV": {"HSE06": 0.94, "DD-r²SCAN": 1.04, "HISS": 1.1, "r²SCAN": 0.51}, "phonon_energy_meV": {"HSE06": 21, "DD-r²SCAN": 22, "HISS": 23, "r²SCAN": 17}, "Huang_Rhys_factor": {"HSE06": 35.0, "DD-r²SCAN": 38.0, "HISS": 40.0, "r²SCAN": 17.0}}, {"charge": 1, "net_spin_μB": 2, "structure_in_HSE06": "One Zn lies 0.72 Å from a 7-fold site of La, with 4 O at 2.00 to 2.08 Å.", "relaxation_energy_eV": {"HSE06": 1.12, "DD-r²SCAN": 1.16, "HISS": 1.21, "r²SCAN": 0.71}, "phonon_energy_meV": {"HSE06": 24, "DD-r²SCAN": 25, "HISS": 25, "r²SCAN": 22}, "Huang_Rhys_factor": {"HSE06": 39.0, "DD-r²SCAN": 39.0, "HISS": 41.0, "r²SCAN": 23.0}}], "electron_capture": {"reaction": "Zn_La(+2) + e⁻ → Zn_La(+1)", "centre": "attractive", "energy_released_eV": {"HSE06": 4.71, "DD-r²SCAN": 4.97, "HISS": 4.81, "r²SCAN": 4.31}, "barrier_rests_on_an_extended_curve_in": "HSE06, DD-r²SCAN and HISS", "barrier_on_the_curves_eV": {"HSE06": "over 2.5", "DD-r²SCAN": "over 2.5", "HISS": "over 2.5", "r²SCAN": "not found, as the level stops moving"}, "Marcus's_barrier_eV": {"HSE06": "over 2.5", "DD-r²SCAN": "over 2.5", "HISS": "over 2.5", "r²SCAN": "over 2.5"}, "emitted_light_eV": {"HSE06": 3.59, "DD-r²SCAN": 3.81, "HISS": 3.6, "r²SCAN": 3.6}, "its_width_at_0_K_eV": {"HSE06": 0.46, "DD-r²SCAN": 0.47, "HISS": 0.48}, "no_cross_section": "No usable electron–phonon coupling was obtained."}, "hole_capture": {"reaction": "Zn_La(+1) + h⁺ → Zn_La(+2)", "centre": "repulsive", "energy_released_eV": {"HSE06": 0.53, "DD-r²SCAN": 1.06, "HISS": 1.08, "r²SCAN": -0.08}, "barrier_rests_on_an_extended_curve_in": "HSE06, DD-r²SCAN and r²SCAN", "barrier_on_the_curves_eV": {"HSE06": 0.05, "DD-r²SCAN": 0.0, "HISS": 0.0}, "Marcus's_barrier_eV": {"HSE06": 0.06, "DD-r²SCAN": 0.0, "HISS": 0.0, "r²SCAN": 0.2}, "absorbed_light_that_frees_the_carrier_eV": {"HSE06": 1.64, "DD-r²SCAN": 2.22, "HISS": 2.3, "r²SCAN": 0.63}, "no_cross_section": "No usable electron–phonon coupling was obtained."}, "agreement_between_methods": {"the_level_lies": {"in the gap's lower half": "HSE06, DD-r²SCAN and HISS", "outside the gap": "r²SCAN"}, "the_lower_barrier_on_the_curves_is": {"the hole's": "HSE06, DD-r²SCAN and HISS"}, "the_electron's_capture_is": {"inverted": "HSE06, DD-r²SCAN, HISS and r²SCAN"}, "the_hole's_capture_is": {"not inverted": "HSE06, HISS and r²SCAN", "inverted": "DD-r²SCAN"}, "range_of_λ_among_the_hybrids_as_percent_of_its_mean": 12}, "atoms_in_HSE06": {"orbital_that_takes_the_carrier": "By Löwdin's projections at x = 0.5 and one k-point, which can make like atoms differ, it has 72% on O6 (mostly p) and 5% on La7 (mostly p), and 8% on the half of the atoms that is furthest from the defect.", "bonds_and_near_distances_that_change_most_Å_from_+2_to_+1": ["O6–La7 2.693 → 2.426", "La7–O9 2.291 → 2.405", "O6–La5 2.770 → 2.673", "O6–La4 2.752 → 2.658", "La1–O1 2.628 → 2.540", "La2–O2 2.615 → 2.531"], "columns": "atom | place at x = 0, in Å from the defect's middle | move to x = 1, in Å | moments at x = 0 and 1, in μB | Bader charges likewise", "nearest_atoms": ["Zn1 | 0.00 0.00 0.00 | -0.01 -0.01 -0.01 | 0.00 0.00 | 1.28 1.29", "O1 | 0.00 -2.00 0.16 | 0.03 -0.01 -0.09 | 0.06 0.02 | -1.36 -1.37", "O2 | -1.73 1.00 0.15 | 0.00 0.02 -0.08 | 0.05 0.02 | -1.36 -1.38", "O3 | 1.73 1.00 0.15 | -0.02 0.00 0.04 | 0.06 0.07 | -1.36 -1.36", "O4 | 0.00 0.00 -2.06 | 0.01 0.01 -0.03 | 0.00 0.00 | -1.39 -1.39", "La1 | 0.00 -2.28 -2.45 | -0.01 -0.01 0.00 | 0.00 0.00 | 2.14 2.14", "O5 | 0.00 2.41 2.33 | -0.03 -0.01 -0.01 | 0.83 0.83 | -0.87 -0.88", "La2 | -2.00 1.13 -2.45 | -0.01 0.00 0.00 | 0.00 0.00 | 2.14 2.13", "La3 | 2.00 1.13 -2.45 | -0.01 0.03 0.00 | 0.00 0.00 | 2.14 2.14", "O6 | -2.09 -1.21 2.33 | -0.14 -0.09 0.07 | 0.83 0.00 | -0.87 -1.45", "O7 | 2.09 -1.21 2.33 | -0.03 -0.01 -0.01 | 0.83 0.83 | -0.87 -0.87", "La4 | -3.91 0.03 0.68 | 0.07 -0.05 0.03 | 0.00 0.00 | 2.15 2.15", "La5 | -1.92 -3.42 0.67 | 0.00 0.08 0.03 | 0.00 0.00 | 2.15 2.15", "La6 | 0.00 -2.29 3.75 | -0.10 0.03 -0.05 | 0.01 0.00 | 2.16 2.16", "O8 | -3.90 -0.06 4.36 | -0.07 0.04 0.08 | 0.02 0.00 | -1.39 -1.39", "La7 | -4.06 -2.36 3.77 | 0.09 0.06 -0.01 | 0.03 0.00 | 2.14 2.14", "O9 | -5.96 -3.48 4.37 | 0.00 -0.01 0.01 | 0.02 0.00 | -1.38 -1.40"]}, "curves_in_HSE06": {"columns": "x | Q in u½Å | the cell's energy in eV above its own minimum, of Zn_La(+2) | of Zn_La(+1). Brackets mark a point that the curve leaves out, as one charge's electrons are changing their state there or before it, and a dash one that wasn't obtained.", "points": ["-1.91 | -6.88 | 2.601 | –", "-1.40 | -5.07 | 1.403 | –", "-0.93 | -3.35 | 0.604 | –", "-0.46 | -1.66 | 0.146 | (0.960)", "0.00 | 0.00 | 0.000 | 0.809", "0.25 | 0.90 | 0.042 | 0.464", "0.50 | 1.81 | 0.165 | 0.210", "0.75 | 2.71 | 0.357 | 0.054", "1.00 | 3.61 | (0.576) | 0.000", "1.41 | 5.08 | (0.766) | 0.151", "1.80 | 6.51 | – | 0.617", "2.19 | 7.91 | – | 1.421", "2.58 | 9.31 | – | 2.626"]}, "host_crystal": {"primitive_cell_Å": ["3.9352 0.0000 0.0000", "-1.9676 3.4080 0.0000", "0.0000 0.0000 6.1270"], "supercell_matrix": [[2, 4, 0], [2, -2, 0], [-1, -2, -2]], "nearest_image_Å": 13.6, "means_over_directions_in_r²SCAN": {"optical_permittivity": 4.45, "static_permittivity": 26.2, "mean_longitudinal_optical_phonon_meV": 64}, "masses_of_one_band_and_valley_in_HSE06": {"electron": {"density_of_states": 1.0, "harmonic_mean": 1.0}, "hole": {"density_of_states": 2.3, "harmonic_mean": 1.9}}}, "notes_on_the_results": {"notes_with_values_in_HSE06_unless_they_name_another_method": ["The search for starts, in HSE06 or r²SCAN, met a state well under its own lowest Zn_La(+2), at this charge or another, in which the host had rearranged further or another defect had formed. That state wasn't taken as a start.", "In the search for starts Zn_La(+2) had another spin within 0.1 eV, so its spin is undecided.", "In r²SCAN the search's lowest Zn_La(+2) had a net spin of 1 μB, but that method's values here are at HSE06's spin.", "The search for starts, in HSE06 or r²SCAN, met a state well under its own lowest Zn_La(+1), at this charge or another, in which the host had rearranged further or another defect had formed. That state wasn't taken as a start.", "In r²SCAN an atom ended over 0.25 Å from its start, so the values are for another structure than HSE06's.", "In r²SCAN the level lies outside the gap, so one of the two charges would give up its carrier to a band.", "In r²SCAN the level stops moving along the line before it reaches the conduction band. An excited state, which an extended curve may follow, or other motions could still take it there, so this doesn't show that electrons are captured slowly.", "In r²SCAN the carrier moves to other atoms on the way to the conduction band, and the curves follow it. Its first orbital might still reach the band.", "In r²SCAN an atom moves by over 0.6 Å, so one straight vibration describes the change only roughly.", "With no defect, this host traps two holes in HSE06 as an O–O bond, and this level is little deeper than that, if at all. "]}, "run_times": ["HSE06 relaxation and search for lower electronic states in our DFT code, 3 runs (120 atoms): 37 to 52 s each on one H100.", "HSE06 in our DFT code: both charges' relaxations, the points of both curves, and the searches for lower electronic states (120 atoms): 302 s on one H100.", "HSE06 relaxation of the perfect supercell, and band edges in the primitive cell, in our DFT code (120 atoms): 19 s on one H200.", "DD-r²SCAN in our DFT code: both charges' relaxations, the points of both curves, and the searches for lower electronic states (120 atoms): 360 s on one H100.", "DD-r²SCAN relaxation of the perfect supercell, and band edges in the primitive cell, in our DFT code (120 atoms): 19 s on one H200.", "HISS in our DFT code: both charges' relaxations, the points of both curves, and the searches for lower electronic states (120 atoms): 331 s on one H100.", "HISS relaxation of the perfect supercell, and band edges in the primitive cell, in our DFT code (120 atoms): 31 s on one H200.", "r²SCAN in our DFT code: both charges' relaxations, the points of both curves, and the searches for lower electronic states (120 atoms): 2,708 s on 32 vCPUs (Intel Xeon).", "r²SCAN relaxation of the perfect supercell, and band edges in the primitive cell, in our DFT code (120 atoms): 18 s on 32 vCPUs (AMD EPYC)."]}